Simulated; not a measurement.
{"formula": "BaFePoO6", "space_group": "C2", "property": "Bader charges", "method": {"name": "r²SCAN+U (U = 2.5 eV on Fe), with Bader's analysis of the density", "program": "our DFT code", "known_error": "In our tests on over 100 crystals, our DFT code's and VASP's mean charges of an element differed by 0.01 e in the median, and by about 0.3 e at most, in perchlorates, where our DFT code's match a calculation with all the electrons."}, "notes": ["Sites are numbered by element in the order of the structure's list, and are given only where an element's atoms differ by 0.05 e or more.", "A Bader charge is not an oxidation state: in a salt it's usually smaller, and in an alloy it also counts how the atoms share the space.", "Our own script averages the atoms' charges, and gives any maximum of the density on a bond between two like atoms of a non-metal or metalloid to those atoms.", "The values leave out spin–orbit coupling.", "The remaining notes are on the crystal's structure and ground state.", "Nearly all the compounds of Po from which the hull is built are copies of like elements' compounds, so a missing competing phase is likelier than usual.", "In our tests on oxides, the gap in r²SCAN with a U missed measured ones by 0.5 eV on average, and was about as often too wide as too narrow.", "r²SCAN+U can choose the wrong magnetic order, or give one to a crystal that really has none."], "caution": "The crystal's structure or ground state is in some doubt; see the notes after the results.", "structure": {"cell": {"a": 5.447, "b": 8.987, "c": 5.795, "beta": 92.07}, "sites": [["Ba", "2a", 0, 0, 0], ["Fe", "2b", 0, 0.6759, 0.5], ["Po", "2b", 0, 0.3359, 0.5], ["O", "4c", 0.1133, 0.5205, 0.6909], ["O", "4c", 0.1832, 0.8135, 0.6839], ["O", "4c", 0.1971, 0.2026, 0.7128]], "relaxed_in": "r²SCAN+U (U = 2.5 eV on Fe)", "starting_structure": "a guess, made by putting other elements into another crystal's structure, with its cell estimated from like compounds, by learned potentials and a fit to DFT's volumes"}, "values": {"mean_charges_e": {"Ba": 1.71, "Fe": 1.97, "Po": 2.97, "O": -1.11}, "charges_of_unlike_sites_e": {"O1": -1.07, "O2": -1.11, "O3": -1.14}, "mean_basin_volumes_Å3": {"Ba": 26.0, "Fe": 7.1, "Po": 12.2, "O": 16.0}}, "ground_state": {"method": "r²SCAN+U", "program": "our DFT code", "energy_above_hull_meV_per_atom": 58, "magnetic_order": "ferromagnetic", "kind_of_order_is_decided_in_this_method": false}, "notes_on_the_results": {"notes": ["The remaining notes are on the crystal's structure and ground state.", "The crystal's relaxation began in space group P312 with 9 atoms in the primitive cell, and didn't keep that symmetry.", "The magnetic order is undecided, since the lowest states are too close to rank with confidence."]}, "run_times": {"this_property": ["Our DFT code, r²SCAN+U single point with Bader charges (9 atoms, 288 k-points, spin-polarised): 46 s on 16 vCPUs (Intel Xeon)."]}}